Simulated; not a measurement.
{"formula": "LaNi2GaSn", "space_group": "P4/nmm", "property": "Mössbauer parameters", "of": {"nucleus": "119Sn"}, "method": {"name": "r²SCAN", "program": "dft", "known_error": "In our tests its isomer shifts missed 27 measured ones by 0.12 mm/s on average, and its splittings were typically a quarter off, and too large for tin(II)."}, "notes": ["The parameters are for atoms at rest. Velocities are for the γ ray of 23.87 keV. The splitting has the sign of eQVzz, for the excited level's tabulated quadrupole moment Q of −132 mb (Stone, IAEA, INDC(NDS)-0833, 2021).", "The isomer shift is against CaSnO₃ or SnO₂, from the density at the nucleus by a straight line that is fitted to the measured shifts of 27 sites. How well it ranks similar crystals hasn't been tested.", "Spin–orbit coupling is left out, which can move the gradients at and beside Sn. In our tests it moved some heavy elements' by next to nothing, and Bi's in Bi₂Se₃ by over half."], "values": {"sites": {"Sn": {"isomer_shift_mm_per_s": 1.72, "quadrupole_splitting_mm_per_s": -0.22, "Vzz_1e21_V_per_m2": 2.69, "asymmetry": 0, "Vzz_axis": "along c (towards a neighbouring Ni)"}}}, "structure": {"origin_choice": 2, "cell": {"a": 4.377, "c": 9.883}, "sites": [["La", "2c", 0.25, 0.25, 0.2537], ["Ni", "2a", 0.75, 0.25, 0], ["Ni", "2c", 0.25, 0.25, 0.6101], ["Ga", "2b", 0.75, 0.25, 0.5], ["Sn", "2c", 0.25, 0.25, 0.8686]], "relaxed_in": "r²SCAN", "starting_structure": "a calculated one from the Open Quantum Materials Database"}, "ground_state": {"method": "r²SCAN", "program": "dft", "energy_above_hull_meV_per_atom": 25, "magnetic_order": "none"}, "notes_on_the_results": {"notes": ["By Löwdin's projections, Sn's valence shell holds 1.40 s and 3.09 p electrons, of which the p orbital along the axis of Vzz holds 1.00 electrons, and the two across it 1.04 each on average. These counts move charge from anions to cations, so they compare only between sites with like neighbours, and to about 0.03 electron. In our tests an imbalance of under 0.2 electron followed the gradient poorly. In a few test crystals an s electron was worth about +3.6 mm/s of shift, and a p electron −0.4."]}, "run_times": {"this_property": ["r²SCAN single point with electric field gradients (10 atoms, 2,028 k-points): 20 s on 16 vCPUs (Intel Xeon).", "r²SCAN single point with electric field gradients (10 atoms, 968 k-points): 43 s on 4 vCPUs (Intel Xeon).", "r²SCAN single point (10 atoms, 486 k-points): 43 s on 4 vCPUs (Intel Xeon).", "Together these used 11 vCPU-minutes."]}}